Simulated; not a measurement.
{"formula": "GdYCu2O2S2", "space_group": "P4mm", "property": "band gap", "method": {"name": "HSE06, without phonons or spin–orbit coupling", "program": "dft", "known_error": "In our tests on 80 compounds of Cu or Ag, HSE06 missed the measured gap by 0.35 eV on average, and was usually too narrow."}, "notes": ["Whether the gap is direct is judged in the zone of the magnetic cell, which is twice as large as the crystal's primitive cell and folds its bands.", "HSE06 with spin–orbit coupling isn't set up here for magnets.", "The remaining notes are on the crystal's structure and ground state.", "r²SCAN can choose the wrong magnetic order, or give one to a crystal that really has none."], "structure": {"cell": {"a": 3.826, "c": 8.363}, "sites": [["Gd", "1a", 0, 0, 0], ["Y", "1b", 0.5, 0.5, 0.2774], ["Cu", "2c", 0.5, 0, 0.6394], ["O", "2c", 0.5, 0, 0.1428], ["S", "1a", 0, 0, 0.468], ["S", "1b", 0.5, 0.5, 0.8123]], "relaxed_in": "r²SCAN", "starting_structure": "a calculated one from the Open Quantum Materials Database"}, "values": {"band_gap_eV": 2.74, "gap_type": "direct", "least_direct_gap_eV": 2.74, "band_gap_with_spin_orbit_eV": null}, "ground_state": {"method": "r²SCAN", "program": "dft", "energy_above_hull_meV_per_atom": 27, "band_gap_eV": 1.97, "magnetic_order": "antiferromagnetic"}, "run_times": {"this_property": ["HSE06 single point with band energies (16 atoms, 32 k-points, bands at 1 k-point, spin-polarised): 30 s on 16 vCPUs (AMD EPYC)."]}}